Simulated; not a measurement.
{"formula": "Sc6C2ON2", "space_group": "C2/m", "property": "electric field gradients and quadrupole couplings", "method": {"name": "r²SCAN", "program": "dft", "known_error": "In our tests on 74 crystals, 83 quadrupole couplings of various elements lay typically 10% from the measured ones, and within 25% four times in five, though small ones can be far off."}, "notes": ["The gradients are for atoms at rest. Vzz is the tensor's principal value of largest size. A coupling is the size of eQVzz/h, for the isotope's tabulated quadrupole moment Q (Stone, IAEA, INDC(NDS)-0833, 2021). A site's number counts its element's sites in the structure's order."], "caution": "Some of these results are doubtful; see the notes after them.", "values": {"sites": {"Sc1": {"Vzz_1e21_V_per_m2": 5.5, "asymmetry": 0.09, "Vzz_axis": "towards a neighbouring O", "isotope": "45Sc", "quadrupole_coupling_size_MHz": 29.2, "highest_NQR_line_MHz": 6.26}, "Sc2": {"Vzz_1e21_V_per_m2": -3.43, "asymmetry": 0.64, "Vzz_axis": "along its bonds to C and N", "isotope": "45Sc", "quadrupole_coupling_size_MHz": 18.2, "highest_NQR_line_MHz": 3.74}, "C": {"Vzz_1e21_V_per_m2": 0.48, "asymmetry": 0.71}, "O": {"Vzz_1e21_V_per_m2": -1.21, "asymmetry": 0.83, "isotope": "17O", "quadrupole_coupling_size_MHz": 0.748, "highest_NQR_line_MHz": 0.203}, "N": {"Vzz_1e21_V_per_m2": -0.65, "asymmetry": 0.08, "isotope": "14N", "quadrupole_coupling_size_MHz": 0.32, "highest_NQR_line_MHz": 0.246}}}, "structure": {"cell": {"a": 5.626, "b": 9.732, "c": 5.587, "beta": 109.45}, "sites": [["Sc", "4i", 0.2377, 0, 0.763], ["Sc", "8j", 0.2457, 0.1773, 0.2497], ["C", "4g", 0, 0.3345, 0], ["O", "2a", 0, 0, 0], ["N", "4h", 0, 0.1653, 0.5]], "relaxed_in": "r²SCAN", "starting_structure": "a calculated one from the Alexandria database"}, "ground_state": {"method": "r²SCAN", "program": "dft", "energy_above_hull_meV_per_atom": 13, "magnetic_order": "none"}, "notes_on_the_results": {"notes": ["At C, O and N, a coarser mesh of k-points may change the gradient by up to a quarter, or by 0.04 × 10²¹ V/m² where it is small.", "Where the asymmetry is near 1, Vzz's sign and axis say little."]}, "run_times": {"this_property": ["r²SCAN single point with electric field gradients, 2 runs (11 atoms): 9 s (600 k-points) and 17 s (1,584 k-points) on 16 vCPUs (AMD EPYC)."]}}